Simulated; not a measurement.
{"material": "amorphous SiO₂/largely crystalline HfO₂ with an oxide layer of 50% Pb and 50% Ti", "family": "dipole layers between amorphous silica and largely crystalline hafnia", "design": {"dopant": "Ti", "codopant": "Pb", "share": 50}, "added_cations_1e14_per_cm2": {"Pb": 3.63, "Ti": 3.63}, "method": "Learned potentials made this structure. NEP89 quenched the two films, and PET-MAD relaxed them, and then, with every mass set to 25 u, melted the middle of the stack at 5000 K, held it at 3200 K for 4.5 ps, cooled it to 1400 K in 9 ps and then to 100 K, and relaxed it. r²SCAN at 500 eV (PAW, Γ point, dipole correction) then relaxed it for up to 12 steps, towards 0.12 eV/Å. Atoms tagged 0 stayed where the potentials put them, and those tagged 2 moved as one body. The undoped stacks' and crystalline oxides' values were calculated beforehand in the DFT code, with the same PAW files. A threshold shift is the vacuum step of a blank, which is the same stack with a layer of HfO₂, less this stack's.", "check_against_measurements": "This method missed its check: for six elements, differences between mean shifts were 0.32 V off, where 0.25 was allowed and predicting no change gives 0.44. That supports a large change's direction, and not its size. The other quantities are unchecked. No measured shift was compared for Pb. Measured with Ti alone, in other stacks: about +0.25 V for 1 nm of its oxide (Maeng et al., Applied Physics Letters 96, 082905, 2010).", "limits": "There is no silicon channel, gate metal or fixed charge, and the layer was put at the interface by hand. The potentials have no explicit long-range electrostatics. PET-MAD's energies favour large dipoles more than r²SCAN's do, so it probably exaggerates differences between layers. The slab's free faces can set its gap. The melt's height is fixed by an assumed volume for each oxide, which the added thickness mostly repeats.", "note": "This is one small glass. Its step scatters from glass to glass by 0.6 to 1.2 V, depending on the layer, so only the mean of many is a prediction. A state's shares are as the DFT code divides it among the atoms, and another division would give other shares.", "zero_of_the_shifts": "The blank only adds HfO₂ to HfO₂, which should shift nothing, yet its vacuum step lies 0.26 ± 0.05 V from that of the stack with no layer, for an unknown cause. So the zero of these shifts is unsure by about that much, and those from the blank were mostly more negative than the measured ones.", "threshold_shift_of_all_cells_V": {"mean": -0.456, "standard_error": 0.061, "cells": 127, "mean_from_the_stack_with_no_layer": -0.196}, "r2SCAN": {"vacuum_step_hafnia_less_silica_eV": -0.679, "slab_gap_eV": 2.192, "highest_filled_state_shares": {"O": 0.7, "Si": 0.01, "Hf": 0.04, "Ti": 0.01, "Pb": 0.24}, "lowest_empty_state_shares": {"O": 0.21, "Si": 0.02, "Hf": 0.0, "Ti": 0.76, "Pb": 0.01}, "threshold_shift_V": -0.866, "largest_force_left_eV_per_angstrom": 0.055, "dopants": {"Pb": {"effective_coordination_number": 3.85, "oxygen_bond_angstrom": 2.389, "share_of_its_oxygens_on_Si": 0.62, "share_of_its_oxygens_on_Hf": 0.62}, "Ti": {"effective_coordination_number": 4.82, "oxygen_bond_angstrom": 1.909, "share_of_its_oxygens_on_Si": 0.5, "share_of_its_oxygens_on_Hf": 0.5}}, "Si_O_Si_bridges": 38, "oxygens_on_one_Si": 20, "O_O_bonds": 0}, "structure_from_the_learned_potentials": {"cell_angstrom": [10.5, 10.5, 29.0], "elements": "O Si Si Si O O O Si O O O O O O O Si O O Si Si O O Si O O Si O O Si O Si O Si O Si O O O Si O O O O O Si Si O O O Si O O O O Si O O Si O O O O O Si O Si O Si Si Si O O O O O Hf O Hf O O Hf Hf Hf Hf Hf O O O Hf O O O O Hf O Hf O O O O O O O O O O O O O Hf O Hf Hf O Hf Hf O O O O Hf Hf O O O Hf O O Hf O Hf Hf Hf O O O Hf O O O O Hf O O O Ti O O Pb Ti O O O Ti Pb O O Pb O O Pb Ti O O", "tags": "11101010011010101100010010001110100001111110111101101010100001010011101011112111111121212122222122121222122212212221111121112221112222112212212111111111111111111111", "positions_angstrom": [[0.132, 10.148, 12.009], [6.683, 9.549, 10.305], [1.258, 9.981, 10.847], [6.634, 8.382, 7.316], [2.758, 9.955, 11.504], [3.826, 2.789, 8.631], [7.733, 0.27, 10.497], [9.465, 2.589, 8.084], [0.504, 2.255, 7.62], [6.96, 8.292, 11.316], [0.938, 8.649, 10.009], [0.215, 10.23, 7.577], [8.841, 6.236, 13.619], [9.564, 5.928, 5.896], [5.181, 10.072, 10.629], [0.152, 10.073, 5.942], [2.282, 3.889, 10.684], [6.865, 2.751, 10.335], [8.408, 1.641, 5.647], [4.251, 2.934, 7.091], [5.741, 6.997, 7.318], [3.805, 1.831, 11.02], [5.97, 5.375, 7.239], [7.142, 5.053, 6.175], [7.247, 5.294, 11.092], [5.689, 0.572, 5.909], [8.088, 7.968, 6.773], [10.138, 7.206, 8.207], [8.173, 1.819, 10.685], [0.186, 4.7, 12.21], [6.374, 4.291, 10.187], [8.391, 1.663, 7.282], [3.656, 3.197, 10.201], [6.766, 9.087, 8.758], [2.854, 0.858, 5.955], [1.548, 0.157, 5.283], [4.211, 0.313, 5.239], [1.234, 0.747, 9.809], [0.105, 7.277, 9.765], [7.272, 4.317, 14.885], [4.816, 4.261, 10.653], [4.092, 8.74, 14.32], [1.163, 6.101, 10.118], [4.683, 4.481, 6.792], [8.595, 0.434, 15.184], [6.383, 7.659, 16.69], [4.977, 6.925, 17.047], [9.337, 2.268, 9.652], [3.076, 2.492, 6.03], [4.557, 5.472, 17.649], [2.264, 5.885, 12.664], [6.43, 4.784, 8.675], [9.346, 7.149, 10.8], [9.149, 4.119, 7.687], [7.464, 5.89, 14.496], [2.651, 0.53, 7.565], [7.471, 6.686, 15.923], [9.586, 7.378, 6.673], [9.504, 0.503, 5.248], [8.792, 3.213, 5.248], [6.974, 1.133, 5.058], [4.759, 0.583, 13.043], [6.045, 9.573, 6.403], [4.125, 0.362, 11.585], [5.433, 1.809, 6.946], [8.686, 4.574, 6.193], [8.601, 2.141, 12.196], [0.232, 9.554, 13.579], [1.504, 5.144, 11.39], [1.196, 0.878, 8.199], [1.14, 2.218, 16.663], [10.424, 8.464, 5.776], [8.259, 2.581, 20.238], [8.444, 0.266, 16.814], [1.417, 2.553, 20.228], [8.478, 6.224, 18.53], [10.115, 1.292, 22.127], [3.127, 3.991, 19.734], [4.882, 8.095, 20.24], [8.501, 5.099, 20.125], [5.218, 10.36, 14.927], [10.121, 3.825, 19.792], [10.074, 8.94, 19.74], [6.706, 9.022, 19.79], [6.615, 5.071, 23.515], [10.107, 7.47, 18.31], [4.866, 9.023, 23.88], [0.662, 10.135, 18.663], [4.866, 7.655, 22.409], [1.301, 5.055, 19.696], [3.11, 3.821, 21.929], [6.614, 6.539, 22.121], [10.118, 3.82, 21.932], [10.114, 5.07, 23.518], [3.112, 1.291, 22.124], [0.483, 6.0, 13.96], [4.862, 3.774, 23.88], [1.367, 9.02, 23.881], [4.898, 5.125, 19.253], [10.114, 6.539, 22.125], [6.283, 9.029, 15.93], [1.367, 3.773, 23.892], [1.364, 0.962, 23.942], [8.364, 0.966, 23.941], [9.999, 4.828, 17.838], [8.361, 6.218, 23.939], [6.622, 3.818, 21.932], [4.866, 0.964, 23.934], [4.866, 2.808, 20.354], [4.865, 2.405, 22.408], [6.622, 9.068, 21.926], [1.497, 1.411, 18.476], [1.364, 7.654, 22.406], [1.363, 6.216, 23.939], [8.365, 7.657, 22.407], [1.252, 6.266, 17.809], [3.172, 0.203, 19.018], [8.426, 10.303, 19.52], [7.164, 0.606, 14.394], [6.441, 6.503, 13.384], [10.115, 10.317, 23.512], [4.694, 1.232, 17.887], [2.541, 7.793, 18.126], [1.35, 10.459, 14.268], [3.116, 6.54, 22.125], [6.617, 10.32, 23.511], [10.117, 9.069, 21.925], [5.038, 4.387, 16.574], [6.622, 3.822, 19.803], [8.363, 7.754, 20.269], [1.364, 2.407, 22.416], [8.367, 2.409, 22.413], [3.114, 10.316, 23.511], [8.37, 3.774, 23.89], [3.241, 2.617, 18.293], [1.133, 6.407, 15.824], [3.114, 5.069, 23.516], [6.618, 1.291, 22.121], [6.491, 2.333, 18.354], [4.866, 6.216, 23.942], [8.368, 9.023, 23.882], [3.065, 8.843, 19.685], [3.114, 9.068, 21.924], [1.326, 8.057, 20.389], [8.366, 2.82, 16.894], [6.615, 3.432, 16.561], [9.312, 9.698, 14.387], [3.871, 0.172, 16.368], [4.271, 7.415, 12.617], [10.13, 3.107, 16.293], [5.678, 1.895, 16.027], [0.57, 7.975, 13.513], [2.971, 5.185, 17.821], [8.287, 1.343, 18.345], [2.285, 9.012, 15.787], [7.104, 7.792, 18.149], [5.816, 10.332, 18.704], [0.284, 2.375, 13.125], [9.503, 1.775, 14.933], [0.025, 4.172, 14.883], [6.589, 2.55, 13.318], [7.899, 6.791, 11.875], [7.102, 4.834, 18.003], [10.006, 2.122, 18.581]]}, "structure_after_r2SCAN": {"cell_angstrom": [10.5, 10.5, 29.0], "elements": "O Si Si Si O O O Si O O O O O O O Si O O Si Si O O Si O O Si O O Si O Si O Si O Si O O O Si O O O O O Si Si O O O Si O O O O Si O O Si O O O O O Si O Si O Si Si Si O O O O O Hf O Hf O O Hf Hf Hf Hf Hf O O O Hf O O O O Hf O Hf O O O O O O O O O O O O O Hf O Hf Hf O Hf Hf O O O O Hf Hf O O O Hf O O Hf O Hf Hf Hf O O O Hf O O O O Hf O O O Ti O O Pb Ti O O O Ti Pb O O Pb O O Pb Ti O O", "tags": "11101010011010101100010010001110100001111110111101101010100001010011101011112111111121212122222122121222122212212221111121112221112222112212212111111111111111111111", "positions_angstrom": [[0.094, 10.13, 11.943], [6.681, 9.539, 10.302], [1.249, 9.97, 10.817], [6.634, 8.382, 7.316], [2.741, 9.934, 11.475], [3.826, 2.789, 8.631], [7.722, 0.261, 10.492], [9.465, 2.589, 8.084], [0.504, 2.255, 7.62], [6.971, 8.283, 11.306], [0.958, 8.643, 9.966], [0.215, 10.23, 7.577], [8.835, 6.184, 13.549], [9.564, 5.928, 5.896], [5.166, 10.026, 10.606], [0.152, 10.073, 5.942], [2.274, 3.857, 10.624], [6.862, 2.73, 10.288], [8.408, 1.641, 5.647], [4.251, 2.934, 7.091], [5.741, 6.997, 7.318], [3.794, 1.8, 10.971], [5.97, 5.375, 7.239], [7.142, 5.053, 6.175], [7.266, 5.265, 11.071], [5.689, 0.572, 5.909], [8.088, 7.968, 6.773], [10.138, 7.206, 8.207], [8.169, 1.808, 10.662], [0.155, 4.661, 12.095], [6.374, 4.27, 10.179], [8.391, 1.663, 7.282], [3.663, 3.181, 10.192], [6.766, 9.087, 8.758], [2.854, 0.858, 5.955], [1.548, 0.157, 5.283], [4.211, 0.313, 5.239], [1.23, 0.75, 9.802], [0.129, 7.271, 9.747], [7.253, 4.259, 14.771], [4.821, 4.242, 10.66], [4.129, 8.68, 14.109], [1.192, 6.094, 10.068], [4.683, 4.481, 6.792], [8.566, 0.358, 15.054], [6.315, 7.564, 16.528], [4.896, 6.813, 16.774], [9.343, 2.252, 9.643], [3.076, 2.492, 6.03], [4.464, 5.386, 17.442], [2.259, 5.813, 12.608], [6.43, 4.784, 8.675], [9.368, 7.137, 10.777], [9.149, 4.119, 7.687], [7.459, 5.827, 14.405], [2.651, 0.53, 7.565], [7.472, 6.599, 15.846], [9.586, 7.378, 6.673], [9.504, 0.503, 5.248], [8.792, 3.213, 5.248], [6.974, 1.133, 5.058], [4.734, 0.596, 12.981], [6.045, 9.573, 6.403], [4.104, 0.334, 11.536], [5.433, 1.809, 6.946], [8.686, 4.574, 6.193], [8.591, 2.145, 12.164], [0.191, 9.48, 13.49], [1.493, 5.103, 11.322], [1.196, 0.878, 8.199], [1.08, 2.164, 16.506], [10.424, 8.464, 5.776], [8.175, 2.53, 20.049], [8.401, 0.191, 16.677], [1.345, 2.508, 20.046], [8.393, 6.169, 18.343], [10.023, 1.26, 21.941], [3.046, 3.932, 19.549], [4.785, 8.06, 20.062], [8.412, 5.048, 19.939], [5.22, 10.29, 14.799], [10.034, 3.773, 19.611], [9.992, 8.879, 19.565], [6.614, 8.966, 19.614], [6.523, 5.039, 23.33], [10.01, 7.42, 18.128], [4.774, 8.991, 23.694], [0.626, 10.067, 18.535], [4.774, 7.623, 22.224], [1.214, 5.0, 19.525], [3.018, 3.789, 21.744], [6.523, 6.507, 21.935], [10.026, 3.788, 21.747], [10.022, 5.038, 23.332], [3.021, 1.26, 21.938], [0.475, 5.946, 13.858], [4.77, 3.742, 23.694], [1.275, 8.988, 23.696], [4.819, 5.075, 19.051], [10.022, 6.508, 21.939], [6.274, 8.926, 15.761], [1.275, 3.741, 23.706], [1.272, 0.931, 23.756], [8.273, 0.934, 23.755], [9.916, 4.765, 17.67], [8.269, 6.186, 23.753], [6.53, 3.787, 21.746], [4.774, 0.932, 23.748], [4.777, 2.766, 20.169], [4.773, 2.373, 22.223], [6.53, 9.036, 21.74], [1.436, 1.35, 18.312], [1.272, 7.623, 22.221], [1.272, 6.184, 23.753], [8.273, 7.625, 22.222], [1.178, 6.221, 17.69], [3.121, 0.158, 18.853], [8.347, 10.245, 19.354], [7.15, 0.525, 14.244], [6.442, 6.478, 13.322], [10.023, 10.285, 23.327], [4.624, 1.17, 17.718], [2.495, 7.725, 17.968], [1.299, 10.366, 14.211], [3.024, 6.508, 21.939], [6.525, 10.288, 23.326], [10.025, 9.037, 21.74], [4.947, 4.265, 16.406], [6.532, 3.771, 19.627], [8.276, 7.703, 20.086], [1.272, 2.376, 22.23], [8.275, 2.377, 22.228], [3.022, 10.284, 23.325], [8.278, 3.742, 23.705], [3.166, 2.558, 18.111], [1.08, 6.36, 15.708], [3.022, 5.037, 23.33], [6.526, 1.259, 21.936], [6.414, 2.268, 18.195], [4.774, 6.185, 23.756], [8.276, 8.991, 23.697], [2.968, 8.801, 19.519], [3.022, 9.036, 21.739], [1.232, 7.973, 20.2], [8.303, 2.744, 16.755], [6.558, 3.361, 16.424], [9.265, 9.602, 14.277], [3.844, 0.081, 16.209], [4.289, 7.308, 12.464], [10.073, 3.053, 16.161], [5.657, 1.81, 15.855], [0.532, 7.907, 13.354], [2.88, 5.112, 17.632], [8.216, 1.285, 18.203], [2.322, 8.878, 15.612], [6.957, 7.691, 18.016], [5.758, 10.265, 18.5], [0.285, 2.319, 13.035], [9.477, 1.694, 14.809], [-0.02, 4.117, 14.758], [6.53, 2.492, 13.238], [7.917, 6.776, 11.832], [7.017, 4.755, 17.828], [9.944, 2.055, 18.427]]}, "run_times": ["melt and quench of 2 cells with the learned potential PET-MAD, 64 runs (164 atoms): 3,334 to 6,077 s each on 4 vCPUs (AMD EPYC).", "r²SCAN relaxation, 127 runs (164 atoms): 115 to 1,108 s each on 16 vCPUs (AMD EPYC, Intel Xeon).", "HSE06 single point, 4 runs (164 atoms): 477 to 693 s each on 16 vCPUs (AMD EPYC)."]}